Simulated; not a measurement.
{"formula": "Eu4AsSe3", "space_group": "I4/mmm", "property": "plasma frequency and Fermi velocity", "method": {"name": "r²SCAN+rVV10", "program": "The DFT code and BoltzTraP2 26.3.1", "known_error": "In our tests on 28 metals, its plasma frequencies missed the measured ones by 13% in the median and were mostly too high, most of all in the magnets Fe and FeSn, at 1.7 and 2.6 times the measured."}, "notes": ["BoltzTraP2 interpolated the bands from 100 irreducible k-points. The sums over the Fermi surface are at 300 K, without spin–orbit coupling. The plasma frequency is Drude's, unscreened. All electrons are taken to have one mean free path λ, which isn't calculated. Correlations that make electrons heavier are left out.", "These are the figures of the magnetic order that is given, and can change much with that order.", "The remaining notes are on the crystal's structure and ground state.", "r²SCAN can make the volume of a compound of divalent Eu 5% too small."], "caution": "Some of these results are doubtful; see the notes after them.", "values": {"plasma_frequency_eV": 1.37, "rms_fermi_velocity_1e5_m_per_s": 1.33, "resistivity_times_mean_free_path_1e-16_ohm_m2": 36.8, "lowest_plasma_frequency_eV": 1.17, "highest_plasma_frequency_eV": 1.46, "resistivity_times_mean_free_path_along_best_axis_1e-16_ohm_m2": 32.5, "resistivity_times_mean_free_path_along_worst_axis_1e-16_ohm_m2": 50.1, "spin_polarisation_of_current_percent": 100}, "structure": {"cell": {"a": 6.061, "c": 12.13}, "sites": [["Eu", "4c", 0, 0.5, 0], ["Eu", "4e", 0, 0, 0.2464], ["As", "2a", 0, 0, 0], ["Se", "2b", 0, 0, 0.5], ["Se", "4d", 0, 0.5, 0.25]], "relaxed_in": "r²SCAN+rVV10", "starting_structure": "a calculated one from the Alexandria database"}, "ground_state": {"method": "r²SCAN+rVV10", "program": "dft", "energy_above_hull_meV_per_atom": 0, "magnetic_order": "ferromagnetic"}, "notes_on_the_results": {"notes": ["The plasma frequency is 1.46 eV in the ab plane and 1.17 along c, with a root mean square of 1.37.", "The resistivity times λ is 32.5 × 10⁻¹⁶ Ω m² in the ab plane and 50.1 along c, with a harmonic mean of 36.8.", "The mean plasma frequency is 1.37 eV for the majority spin and 0.00 eV for the minority spin, which add in squares. In these sums the two spins have 1.13 and 0.00 states per eV and atom. With one relaxation time, the current's spin polarisation is 100%, in favour of the majority spin.", "r²SCAN+rVV10 puts europium's filled 4f states too high, so the real crystal may be a semiconductor, with no Fermi surface.", "The remaining notes are on the crystal's structure and ground state.", "r²SCAN puts europium's filled 4f states too high, which often closes a gap, and then makes its magnetic order unreliable. In that functional the crystal's electrons nearly fill whole bands, so the real one may well be a semiconductor.", "r²SCAN+rVV10 can choose the wrong magnetic order in a metal."]}, "run_times": {"this_property": ["r²SCAN+rVV10 single point with band energies, 3 runs (8 atoms, 432 k-points, spin-polarised): from 11 s (bands at 100 k-points) to 27 s (bands at 320 k-points) on 16 vCPUs, summing to 61 s.", "BoltzTraP2, band interpolation and Boltzmann transport, 2 runs (8 atoms, 30 bands): 8 s (100 irreducible k-points) and 9 s (46 irreducible k-points) on 4 vCPUs (AMD EPYC).", "Together these used 17 vCPU-minutes."]}}